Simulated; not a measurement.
{"formula": "Zr2Te", "space_group": "C2/m", "property": "electric field gradients and quadrupole couplings", "method": {"name": "r²SCAN+rVV10", "program": "dft", "known_error": "In our tests on 74 crystals, 83 quadrupole couplings of various elements lay typically 10% from the measured ones, and within 25% four times in five, though small ones can be far off."}, "notes": ["The gradients are for atoms at rest. Vzz is the tensor's principal value of largest size. A coupling is the size of eQVzz/h, for the isotope's tabulated quadrupole moment Q (Stone, IAEA, INDC(NDS)-0833, 2021). A site's number counts its element's sites in the structure's order.", "Spin–orbit coupling is left out, which can move the gradients at and beside Te. In our tests it moved some heavy elements' by next to nothing, and Bi's in Bi₂Se₃ by over half."], "caution": "Some of these results are doubtful; see the notes after them.", "values": {"sites": {"Zr1": {"Vzz_1e21_V_per_m2": -1.85, "asymmetry": 0.04, "Vzz_axis": "along a", "isotope": "91Zr", "quadrupole_coupling_size_MHz": 7.86, "highest_NQR_line_MHz": 2.36}, "Zr2": {"Vzz_1e21_V_per_m2": -6.0, "asymmetry": 0.24, "Vzz_axis": "at 25° to its shortest bond (to Te)", "isotope": "91Zr", "quadrupole_coupling_size_MHz": 25.5, "highest_NQR_line_MHz": 7.57}, "Zr3": {"Vzz_1e21_V_per_m2": 2.82, "asymmetry": 0.61, "Vzz_axis": "at 40° to its shortest bond (to Zr)", "isotope": "91Zr", "quadrupole_coupling_size_MHz": 12.0, "highest_NQR_line_MHz": 3.38}, "Zr4": {"Vzz_1e21_V_per_m2": -1.1, "asymmetry": 0.98, "isotope": "91Zr", "quadrupole_coupling_size_MHz": 4.69, "highest_NQR_line_MHz": 1.24}, "Te1": {"Vzz_1e21_V_per_m2": -1.21, "asymmetry": 0.85}, "Te2": {"Vzz_1e21_V_per_m2": 7.27, "asymmetry": 0.29}}}, "structure": {"cell": {"a": 15.36, "b": 3.83, "c": 10.133, "beta": 90.16}, "sites": [["Zr", "4i", 0.0798, 0, 0.4092], ["Zr", "4i", 0.2122, 0, 0.1245], ["Zr", "4i", 0.2652, 0, 0.6146], ["Zr", "4i", 0.4021, 0, 0.3555], ["Te", "4i", 0.1444, 0, 0.8564], ["Te", "4i", 0.4268, 0, 0.8114]], "relaxed_in": "r²SCAN+rVV10", "starting_structure": "a calculated one from the Alexandria database"}, "ground_state": {"method": "r²SCAN+rVV10", "program": "dft", "energy_above_hull_meV_per_atom": 48, "magnetic_order": "none"}, "notes_on_the_results": {"notes": ["At Te1 and Te2, a coarser mesh of k-points may change the gradient by up to a quarter, or by 0.04 × 10²¹ V/m² where it is small.", "Where the asymmetry is near 1, Vzz's sign and axis say little.", "The remaining notes are on the crystal's structure and ground state.", "The crystal lies 48 meV per atom above another structure of this formula, one built by analogy with a form of Zr₂Se, in space group Pnnm.", "Another structure of this formula, one from the Materials Project in space group Pnma, lies 46 meV per atom below the crystal."]}, "run_times": {"this_property": ["r²SCAN+rVV10 single point with electric field gradients, 2 runs (12 atoms): 17 s (320 k-points) and 33 s (800 k-points) on 16 vCPUs (AMD EPYC)."]}}